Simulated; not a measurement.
{"formula": "LiSc2I6", "space_group": "P-1", "property": "altermagnetism and spin splitting", "method": {"name": "r²SCAN+rVV10", "program": "dft", "known_error": "Its classing of a given order agreed with a second analysis for all 137 antiferromagnets in our tests, so it is as sure as the calculated order and structure."}, "notes": ["These values belong to the calculated collinear order, which may well not be the real one, and another order would have others.", "The values leave out spin–orbit coupling.", "The remaining notes are on the crystal's structure and ground state.", "Without a U, the gap in r²SCAN+rVV10 of a compound with moments on an open d shell can be several times too narrow.", "r²SCAN+rVV10 can choose the wrong magnetic order, or give one to a crystal that really has none."], "caution": "The crystal's structure or ground state is in some doubt; see the notes after the results.", "values": {"is_altermagnet": false, "largest_spin_moment_within_a_sphere_μB": 0.34}, "structure": {"cell": {"a": 7.373, "b": 8.151, "c": 11.091, "alpha": 79.44, "beta": 77.43, "gamma": 73.9}, "sites": [["Li", "2i", 0.0053, 0.2516, 0.4918], ["Sc", "2i", 0.0013, 0.0614, 0.1806], ["Sc", "2i", 0.0024, 0.5976, 0.1759], ["I", "2i", 0.2313, 0.5909, 0.9169], ["I", "2i", 0.2402, 0.4151, 0.59], ["I", "2i", 0.2424, 0.9196, 0.5874], ["I", "2i", 0.2466, 0.0801, 0.9227], ["I", "2i", 0.2479, 0.2528, 0.2415], ["I", "2i", 0.2675, 0.7443, 0.2491]], "relaxed_in": "r²SCAN+rVV10", "starting_structure": "a calculated one from the Alexandria database"}, "ground_state": {"method": "r²SCAN+rVV10", "program": "dft", "energy_above_hull_meV_per_atom": 17, "magnetic_order": "antiferromagnetic"}, "notes_on_the_results": {"notes": ["In the calculated order, spins are parallel out to 4.31 Å, and opposed in all of the Sc1–Sc2 pairs at 4.36 Å and in none at 4.40 Å. An element's sites are numbered as they come in the structure. The real crystal's pattern can be another.", "It isn't an altermagnet, since a translation takes one spin's atoms to the other's, which makes the two spins' bands the same at every k-point. None of the orders that were searched is one.", "The remaining notes are on the crystal's structure and ground state.", "The crystal's relaxation began in space group C2/m with 9 atoms in the primitive cell, and didn't keep that symmetry.", "The crystal lies 17 meV per atom above another structure of this formula, one built by analogy with a form of NaSc₂I₆, in space group P31c.", "The pattern of the opposed spins is in doubt, since the order that was lowest in rougher runs seems to lack a change of structure by which the ground state gained.", "The ground state's band edges weren't searched for again with spin–orbit coupling, so its gap with that may be too wide."]}}